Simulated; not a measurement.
{"formula": "V3MoRu2", "space_group": "P4/mmm", "property": "Mössbauer parameters", "of": {"nucleus": "99Ru"}, "method": {"name": "r²SCAN", "program": "dft", "known_error": "In our tests its isomer shifts missed 11 measured ones by 0.06 mm/s on average, of a range of 1.9."}, "notes": ["The parameters are for atoms at rest. Velocities are for the γ ray of 89.4 keV. The coupling is eQVzz, for the excited level's tabulated quadrupole moment Q of +231 mb (Stone, IAEA, INDC(NDS)-0833, 2021).", "The hyperfine field rests on the calculated magnetic order, leaves out its orbital and dipolar parts, which can be as large, and isn't given as a value. In our tests on two oxides, with parallel spins, it was 0.9 and 2.9 times the measured one.", "The isomer shift is against Ru metal, from the density at the nucleus by a straight line that is fitted to the measured shifts of 11 sites. Four of those are complex ions, which we calculated in salts of our own choice. We haven't compared this nucleus's calculated couplings with measured ones.", "The gradients are those of the magnetic state, whose order, uneven filling of the orbitals or slight distortion can give a site a gradient or an asymmetry that the structure's symmetry forbids.", "The remaining notes are on the crystal's structure and ground state.", "r²SCAN can give a metal moments that are too large, or that the real one lacks, and can choose the wrong order."], "caution": "The crystal's structure or ground state is in some doubt; see the notes after the results.", "values": {"sites": {"Ru": {"isomer_shift_mm_per_s": 0.06, "quadrupole_coupling_mm_per_s": -0.22, "Vzz_1e21_V_per_m2": -2.86, "asymmetry": 0, "Vzz_axis": "along c", "contact_hyperfine_field_T": null}}}, "structure": {"cell": {"a": 3.008, "c": 9.067}, "sites": [["V", "1a", 0, 0, 0], ["V", "2g", 0, 0, 0.3351], ["Mo", "1d", 0.5, 0.5, 0.5], ["Ru", "2h", 0.5, 0.5, 0.1653]], "relaxed_in": "r²SCAN", "starting_structure": "a calculated one from the Alexandria database"}, "ground_state": {"method": "r²SCAN", "program": "dft", "energy_above_hull_meV_per_atom": 23, "magnetic_order": "ferromagnetic"}, "notes_on_the_results": {"notes": ["At Ru the calculation gives a contact hyperfine field of −2.0 T, counted as positive along the crystal's net spin moment.", "By Löwdin's projections, Ru's d orbitals hold 7.35 electrons, and dxy + dx²−y² − (dxz + dyz)/2 − dz² is 0.00, with z along the axis of Vzz. These counts move charge from anions to cations, so they compare only between sites with like neighbours, and to about 0.03 electron. A positive imbalance makes Vzz more positive, but uneven p orbitals, which aren't counted, often outweigh it.", "The remaining notes are on the crystal's structure and ground state.", "Another structure of this formula, one from Alexandria in space group Cmmm, lies 17 meV per atom below the crystal."]}, "run_times": {"this_property": ["r²SCAN single point with electric field gradients, 2 runs (6 atoms, spin-polarised): 32 s (2,250 k-points) and 40 s (4,704 k-points) on 16 vCPUs (AMD EPYC).", "r²SCAN single point (6 atoms, 1,024 k-points, spin-polarised): 88 s on 4 vCPUs (Intel Xeon).", "Together these used 25 vCPU-minutes."]}}